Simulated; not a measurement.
{"formula": "Ag2MnF6", "space_group": "C2/m", "property": "electronic permittivity and Born charges", "method": {"name": "HSE06 perturbation theory, with the ions held, on the structure from r²SCAN+U (U = 1.7 eV on Mn), in its magnetic order", "program": "dft", "known_error": "In our tests of HSE06 on 15 magnetic insulators, beside four in which it gave no value or didn't finish, the electronic permittivity was typically 6% from the measured one, and no crystal's mean error was much over 10%, except in two compounds of Eu, whose values were 20 and 51% too high."}, "notes": ["The indices and the reflectance, at normal incidence, hold well below the gap and above the vibrations, and the polarisability is by Clausius and Mossotti's relation. A single permittivity is a mean over directions, and the single index and the reflectance follow from the mean electronic permittivity. The principal indices are listed lowest first, and the birefringence is their spread.", "Tensors have x along a and y in the plane of a and b, and a Born tensor is that of the atom at its site's listed position, with a row for each direction of the field. An element's sites are numbered in the structure's order.", "The structure's stability wasn't tested in HSE06.", "The remaining notes are on the crystal's structure and ground state.", "In our tests on five chlorides and bromides, the gap in r²SCAN with a U was up to 1.5 eV too narrow. We have tested no fluoride, whose gap may be several eV too narrow.", "r²SCAN+U can choose the wrong magnetic order, or give one to a crystal that really has none."], "caution": "The crystal's structure or ground state is in some doubt; see the notes after the results.", "values": {"electronic_permittivity": 3.2, "refractive_index": 1.79, "principal_refractive_indices": [1.766, 1.794, 1.805], "birefringence": 0.039, "reflectance_below_the_gap": 0.08, "electronic_polarisability_Å3_per_formula_unit": 12.3, "electronic_permittivity_tensor": [[3.14, 0, 0.05], [0, 3.22, 0], [0.05, 0, 3.24]], "born_charges_e": [{"site": "Ag", "mean": 1.39, "tensor": [[1.2, 0, 0.11], [0, 1.37, 0], [0.19, 0, 1.58]]}, {"site": "Mn", "mean": 3.91, "tensor": [[4.08, 0, 0.1], [0, 3.58, 0], [0.06, 0, 4.08]]}, {"site": "F1", "mean": -1.11, "tensor": [[-2.12, 0, 0.01], [0, -0.47, 0], [-0.11, 0, -0.74]]}, {"site": "F2", "mean": -1.12, "tensor": [[-0.56, 0.1, -0.08], [0.04, -1.35, -0.75], [-0.06, -0.65, -1.44]]}]}, "structure": {"cell": {"a": 6.63, "b": 7.154, "c": 5.624, "beta": 114.47}, "sites": [["Ag", "4i", 0.354, 0, 0.6356], ["Mn", "2a", 0, 0, 0], ["F", "4i", 0.2815, 0, 0.0219], ["F", "8j", 0.0807, 0.175, 0.2594]], "relaxed_in": "r²SCAN+U (U = 1.7 eV on Mn)", "starting_structure": "a calculated one from the Alexandria database"}, "ground_state": {"method": "r²SCAN+U", "program": "dft", "energy_above_hull_meV_per_atom": 0, "magnetic_order": "ferromagnetic", "kind_of_order_is_decided_in_this_method": false}, "notes_on_the_results": {"notes": ["The remaining notes are on the crystal's structure and ground state.", "The magnetic order is undecided, since the lowest states are too close to rank with confidence.", "The gap depends on the order: in r²SCAN+U and on the same k-points, another state, with opposed spins and no net moment, has a gap that is 0.07 eV wider."]}, "run_times": {"this_property": ["HSE06 single point (9 atoms, 45 k-points, spin-polarised): 12 s on 16 vCPUs (AMD EPYC).", "HSE06 DFPT permittivity and Born charges with their ground state (9 atoms, 45 k-points, further k-points of its own for the field's response, spin-polarised): 1.9 min on 16 vCPUs (AMD EPYC).", "Together these used 34 vCPU-minutes."]}}